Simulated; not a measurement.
{"series": "Planar faults in MoSi2 (C11b)", "what_changes": "the fault", "about": "These values are gathered from the members' own records, and the series may have further members that aren't given here. A pair of members is compared in the methods that have both. The methods disagree on it if two put it in opposite orders, each by more than any stated margin, and it's otherwise too close to tell if one is within that margin. Signs are counted likewise. A percentage is null where the mean size is within the margin. Agreement between methods doesn't show that they're right.", "quantities": [{"quantity": "the specific resistance at 300 K, in fΩ m²", "methods_and_checks": ["Plane-wave DFT, of a sharp fault that r²SCAN relaxed. A resistance is from the Landauer transmission, and leaves out the perfect crystals' ballistic one. We found no usable measurement of the resistance of a boundary or fault in such a compound. On elemental metals' clean boundaries this method missed its lab check, as in earlier studies, since real polycrystals resisted up to several times as much. These energies haven't been compared with measurements."], "members": [{"member": "Mo-rich antiphase boundary on (0 0 1), with the vector 1/3[0 0 -1]", "note": "In r²SCAN, PBEsol and LAK: a crystal has few channels. ", "r²SCAN": 16.4, "PBEsol": 15.6, "LAK": 19.2}, {"member": "Si-rich antiphase boundary on (0 0 1), with the vector 1/3[0 0 -1]", "note": "In r²SCAN, PBEsol and LAK: a crystal has few channels. ", "r²SCAN": 2.63, "PBEsol": 2.49, "LAK": 2.89}, {"member": "Si-rich antiphase boundary on (0 0 1), with the vector 1/3[0 0 1]", "note": "In r²SCAN, PBEsol and LAK: a crystal has few channels. ", "r²SCAN": 3.38, "PBEsol": 2.59, "LAK": 4.57}, {"member": "a fault with a vector of about [0 -0.5 0.33], which began as the Mo-rich antiphase boundary on (0 0 1), with the vector 1/3[0 0 1]", "note": "Its two sides slid by a further 1.6 Å, so its vector is now about [0 -0.5 0.33] in the conventional cell's three vectors, and its values aren't those of the ideal antiphase boundary. In r²SCAN, PBEsol and LAK: a crystal has few channels. ", "r²SCAN": 20.4, "PBEsol": 18.5, "LAK": 23.9}, {"member": "antiphase boundary on (1 0 0), with the vector 1/3[0 0 1]", "note": "In r²SCAN, PBEsol and LAK: a crystal has few channels. ", "r²SCAN": 9.82, "PBEsol": 9.25, "LAK": 10.9}, {"member": "stacking fault on (1 1 0), with the vector 1/4[1 -1 1]", "note": "In r²SCAN, PBEsol and LAK: a crystal has few channels. ", "r²SCAN": 44.4, "PBEsol": 36.7, "LAK": 54.7}], "agreement": {"margin": 4.0, "all methods": {"on_each_member's_sign": {"agree": 4, "disagree": 0, "too_close_to_tell": 2}, "on_each_pair's_order": {"agree": 13, "disagree": 0, "too_close_to_tell": 2}}, "PBEsol against r²SCAN": {"on_each_member's_sign": {"agree": 4, "disagree": 0, "too_close_to_tell": 2}, "on_each_pair's_order": {"agree": 13, "disagree": 0, "too_close_to_tell": 2}, "mean_difference": -1.98, "mean_absolute_difference_as_percent_of_the_mean_size": 12.3, "mean_absolute_difference_in_changes_between_members_as_percent_of_their_mean_size": 15.7}, "LAK against r²SCAN": {"on_each_member's_sign": {"agree": 4, "disagree": 0, "too_close_to_tell": 2}, "on_each_pair's_order": {"agree": 13, "disagree": 0, "too_close_to_tell": 2}, "mean_difference": 3.19, "mean_absolute_difference_as_percent_of_the_mean_size": 19.7, "mean_absolute_difference_in_changes_between_members_as_percent_of_their_mean_size": 22.2}}}, {"quantity": "the energy, in J/m²", "methods_and_checks": ["Plane-wave DFT, of a sharp fault that r²SCAN relaxed. A resistance is from the Landauer transmission, and leaves out the perfect crystals' ballistic one. We found no usable measurement of the resistance of a boundary or fault in such a compound. On elemental metals' clean boundaries this method missed its lab check, as in earlier studies, since real polycrystals resisted up to several times as much. These energies haven't been compared with measurements."], "members": [{"member": "antiphase boundary on (1 0 0), with the vector 1/3[0 0 1]", "note": "In r²SCAN, PBEsol and LAK: a crystal has few channels. ", "r²SCAN": 2.256, "PBEsol": 2.125, "RPBE": 1.978}, {"member": "stacking fault on (1 1 0), with the vector 1/4[1 -1 1]", "note": "In r²SCAN, PBEsol and LAK: a crystal has few channels. ", "r²SCAN": 0.326, "PBEsol": 0.293, "RPBE": 0.286}], "agreement": {"margin": 0.02, "all methods": {"on_each_member's_sign": {"agree": 2, "disagree": 0}, "on_each_pair's_order": {"agree": 1, "disagree": 0}}, "PBEsol against r²SCAN": {"on_each_member's_sign": {"agree": 2, "disagree": 0}, "on_each_pair's_order": {"agree": 1, "disagree": 0}, "mean_difference": -0.082, "mean_absolute_difference_as_percent_of_the_mean_size": 6.4, "mean_absolute_difference_in_changes_between_members_as_percent_of_their_mean_size": 5.1}, "RPBE against r²SCAN": {"on_each_member's_sign": {"agree": 2, "disagree": 0}, "on_each_pair's_order": {"agree": 1, "disagree": 0}, "mean_difference": -0.159, "mean_absolute_difference_as_percent_of_the_mean_size": 12.3, "mean_absolute_difference_in_changes_between_members_as_percent_of_their_mean_size": 12.3}}}]}